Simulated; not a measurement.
{"formula": "NbMoB3", "space_group": "Cmcm", "property": "optical response and colour of a metal", "method": {"name": "r²SCAN", "program": "dft", "known_error": "In our tests on 21 metals, its reflectance near 633 nm missed the measured one by 4 percentage points in the median, but by 19 to 28 in copper, TiN and AuAl₂, and in an earlier test by 38 in VN."}, "notes": ["The spectrum is that of independent particles, without local fields or spin–orbit coupling. The free electrons' damping isn't calculated, but taken as 0.1 eV. The transitions between bands are smeared by 0.1 eV, and their lifetimes, which would smooth peaks and dips, are left out.", "A reflectance is a flat surface's at normal incidence, and the colour is that of its mirror reflection in daylight. They and ε are means over polarisations. The film is free-standing and has that mean ε, and the sunlight is AM1.5G. The sphere is far smaller than the wavelength, and a value for a range is a mean over photon energy.", "The lowest plasmon is taken as the first energy at which ε₁ rises through zero with an ε₂ under 2, or under 5 if that zero is sharp. The strongest peak of energy loss can lie far higher. Over 8 eV ε₁ often grazes zero, so the plasmon can be many eV wide, and another zero could have counted. Its energy hasn't been tested against measurement."], "values": {"unscreened_plasma_energy_of_free_electrons_eV": 5.37, "least_unscreened_plasma_energy_over_polarisations_eV": 3.63, "polarisation_of_plasmon_and_onset": "along c", "lowest_plasmon_eV": 23.72, "interband_onset_eV": null, "reflectance_percent": {"450 nm": 52, "550 nm": 62, "633 nm": 70, "650 nm": 70}, "permittivity_at_633_nm": {"ε1": -15, "ε2": 23}, "interband_ε2": {"0.5 eV": 68, "0.75 eV": 69, "1 eV": 65, "1.25 eV": 54, "1.5 eV": 39, "2 eV": 21, "3 eV": 13, "5 eV": 12}, "plasmonic_quality_−ε1/ε2_at_633_nm": 0.64, "colour_CIELAB": {"L*": 83, "a*": 2, "b*": 10, "C*": 10}, "sunlight_absorbed_by_an_opaque_piece_percent": 33, "daylight_through_a_10_nm_film_percent": 23, "width_of_hyperbolic_range_eV": 0.0, "absorption_of_a_small_sphere_in_water_um2_per_um3": {"400 to 700 nm": 16, "700 to 1350 nm": 3.0}, "mean_interband_ε2_from_800_to_2500_nm": 59}, "structure": {"cell": {"a": 3.243, "b": 19.226, "c": 3.099}, "sites": [["Nb", "4c", 0, 0.0711, 0.25], ["Mo", "4c", 0, 0.7983, 0.25], ["B", "4c", 0, 0.3819, 0.25], ["B", "4c", 0, 0.4768, 0.25], ["B", "4c", 0, 0.6695, 0.25]], "relaxed_in": "r²SCAN", "starting_structure": "a calculated one from the Alexandria database"}, "ground_state": {"method": "r²SCAN", "program": "dft", "energy_above_hull_meV_per_atom": 0, "magnetic_order": "none"}, "notes_on_the_results": {"notes": ["The DFT code found the electrons' ground state again for the spectrum, with its own PAW datasets, at the structure that an earlier build had relaxed. The spectrum's ε₁ includes, at each photon energy, the part from the empty bands above those that are summed, and from the atoms' cores where their datasets allow that.", "The free electrons' plasma energy is 5.37 eV (5.8 along a, 3.6 along b and 6.3 along c). The plasmon is given for light polarised along c, where the crystal conducts best. That polarisation's ε₁ first rises through zero at 3.35 eV, but with an ε₂ of 11 that is too damped to count as a plasmon. The lowest zero that is sharp, or has little loss, is the plasmon at 23.72 eV.", "For light polarised along c, the ε₂ of the transitions between bands is already over 1 at 0.3 eV, the lowest energy that is looked at, so no onset is given. A clear window, in which it stays under 1 just above the plasmon, is looked for only where the plasmon lies under 5 eV.", "At 633 nm, by axis, ε is −7.3 + 24i along a, −21 + 26i along b and −15 + 18i along c. Depending on the polarisation, it reflects 63% along a, 75% along b and 71% along c, a contrast of 12 points.", "The absorption of a small sphere of it in water has no strong, clear peak between 0.5 and 5 eV, but rises to 39 μm² per μm³ by 5 eV. The sphere's plasmon needs ε₁ near −3.5 and a small ε₂.", "From 4.73 eV to 6.15 eV, ε₁ is negative for one polarisation and positive for another, and that is the widest of several such stretches. But to count as hyperbolic it has to be larger in size than ε₂ in both, and no such range is 0.05 eV wide. Within that stretch it comes nearest at 5.00 eV, where ε is −2.6 + 13i along a, 1.4 + 12i along b and 2.5 + 11i along c."]}, "run_times": {"this_property": ["r²SCAN single point with independent-particle optics (10 atoms, 630 k-points, 56 empty bands, k·p interpolation between 315 of the k-points): 58 s on 16 vCPUs (Intel Xeon)."]}}